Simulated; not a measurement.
{"formula": "La5Rh2", "space_group": "C2/c", "property": "Bader charges", "method": {"name": "r²SCAN, with Bader's analysis of the density", "program": "our DFT code", "known_error": "In our tests on over 100 crystals, our DFT code's and VASP's mean charges of an element differed by 0.01 e in the median, and by about 0.3 e at most, in perchlorates, where our DFT code's match a calculation with all the electrons."}, "notes": ["Sites are numbered by element in the order of the structure's list, and are given only where an element's atoms differ by 0.05 e or more.", "A Bader charge is not an oxidation state: in a salt it's usually smaller, and in an alloy it also counts how the atoms share the space.", "Our own script averages the atoms' charges, and gives any maximum of the density on a bond between two like atoms of a non-metal or metalloid to those atoms.", "Electrons between the atoms, as in an electride, count as an atom's unless the density has a maximum there."], "caution": "The crystal's structure or ground state is in some doubt; see the notes after the results.", "structure": {"cell": {"a": 17.332, "b": 6.748, "c": 7.333, "beta": 95.88}, "sites": [["La", "4e", 0, 0.0745, 0.25], ["La", "8f", 0.0934, 0.3961, 0.9125], ["La", "8f", 0.2142, 0.0664, 0.3283], ["Rh", "8f", 0.1101, 0.2036, 0.5864]], "relaxed_in": "r²SCAN", "starting_structure": "a calculated one from the Alexandria database"}, "values": {"mean_charges_e": {"La": 0.8, "Rh": -2.01}, "charges_of_unlike_sites_e": {"La1": 0.99, "La2": 0.8, "La3": 0.72}, "mean_basin_volumes_Å3": {"La": 29.9, "Rh": 31.8}}, "ground_state": {"method": "r²SCAN", "program": "our DFT code", "energy_above_hull_meV_per_atom": 8, "magnetic_order": "none"}, "notes_on_the_results": {"notes": ["The remaining notes are on the crystal's structure and ground state.", "No moments are counted, by the atomic spheres and the net moment, but the run that gives the ground state's energy is spin-polarised, which the real crystal may not be. Its spin density's absolute value adds up to 0.14 μB per atom. Other results here may be for a state without spin."]}, "run_times": {"this_property": ["Our DFT code, r²SCAN single point with Bader charges (14 atoms, 240 k-points, spin-polarised): 2.3 min on 16 vCPUs (AMD EPYC)."]}}